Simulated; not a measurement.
{"material": "amorphous Al₇₀Sr₃₀ oxide", "family": "amorphous high-κ oxides", "design": {"base": "Al", "second": "Sr", "second_percent": 30, "third": null, "third_percent": 0, "fourth": null, "fourth_percent": 0, "nitrogen": 0}, "nominal_atomic_percent": {"Al": 29.79, "O": 57.45, "Sr": 12.77}, "method": "One cell of this glass, which learned potentials quenched from the melt and DFT then relaxed. One cell's values scatter about the glass's. Springs kept the hot anions from pairing. So fast a quench leaves more disorder than a real glass has, and the composition may really crystallise or unmix. VASP then calculated the cells in r²SCAN+rVV10 at one k-point, without spin. A learned potential proposes how the ions follow a strain or a field, and directions in which it slides are pinned. That can leave one cell's modulus a fifth too high. The moduli are Voigt's averages, an upper bound. Neighbours are counted within 1.32 times the cation's usual distance to its three nearest anions, and their means are over the cations. The mean bond length averages each kind of bond's median. The formation energy is from the elements' crystals and molecules, with no correction. The electrons' responses are plain r²SCAN's. The spectrum is of independent electrons on a finer mesh, with the empty bands raised by HSE06's shift. Tauc's line is fitted where α is 30,000 to 200,000 per cm, and no gap is given where it ends well below the cells' lowest transitions. The index is at 633 nm, from ε∞ in a finite field, with that spectrum's dispersion.", "check_against_measurements": {"summary": "Against measurements on dense films and bulk glasses of oxides and oxynitrides, this method's mean error, and its root-mean-square error in a change, were: density 1% low and 5% (45 cases); Young's modulus 18% low and 21% (29 cases); index 1% high and 3% (34 cases); dielectric constant κ 3% low and 37% (76 cases); Tauc gap 13% low and 23% (31 cases, and 1 with no value). Over amorphous materials of all sorts, they were 1% high and 2% for 50 bond lengths, and 1% high and 13% for 53 coordination numbers. No formation energy or thermal conductivity was compared.", "properties": {"density": {"bar": "met", "least_change_taken_as_resolved": "12%"}, "Young's modulus": {"bar": "missed, with an error in a change of 21% (23% among films), against a bar of 11% and 64% for predicting no change", "least_change_taken_as_resolved": "26%"}, "refractive index": {"bar": "missed, with an error in a change of 4.1% among films, against a bar of 3.5% and 19% for predicting no change", "least_change_taken_as_resolved": "7%"}, "dielectric constant κ": {"bar": "missed, with an error in a change of 37% (45% among films), against a bar of 15% and 90% for predicting no change", "least_change_taken_as_resolved": "57%"}, "Tauc gap": {"bar": "missed, with an error in a change of 23%, against a bar of 9% and 39% for predicting no change", "least_change_taken_as_resolved": "26%"}, "mean bond length": {"bar": "missed, with an error in a change of 2.7% among films, against a bar of 2% and 22% for predicting no change", "least_change_taken_as_resolved": "4%"}, "mean coordination number": {"bar": "missed, with an error in a change of 13% (15% among films), against a bar of 10% and 69% for predicting no change", "least_change_taken_as_resolved": "17%"}}}, "atoms_in_the_cell": {"Al": 30, "O": 58, "Sr": 13}, "density_g_per_cm3": 3.497, "youngs_modulus_gpa": 106.433, "mean_coordination": 4.884, "mean_bond_length_angstrom": 2.118, "formation_energy_ev_per_atom": -3.269, "static_dielectric_constant": 8.649, "refractive_index": 1.676, "tauc_gap_ev": 5.214, "bulk_modulus_gpa": 81.382, "shear_modulus_gpa": 41.509, "electronic_dielectric_constant": 2.758, "hse06_gap_between_levels_at_gamma_ev": 4.967, "failures": [], "structure_from_the_learned_potential": {"cubic_cell_side_angstrom": 11.1, "positions_angstrom": {"Al": [[6.166, 6.84, 6.229], [9.707, 7.646, 5.821], [7.323, 0.707, 7.967], [3.565, 6.223, 10.751], [3.326, 10.067, 5.462], [9.178, 0.347, 10.857], [5.748, 3.066, 9.81], [0.35, 10.336, 6.327], [10.725, 4.934, 7.19], [10.332, 0.54, 3.807], [0.887, 5.129, 1.006], [1.314, 8.079, 4.348], [0.33, 0.985, 0.784], [5.788, 9.174, 4.033], [4.67, 3.185, 3.032], [1.657, 4.172, 9.265], [8.946, 6.678, 0.521], [5.364, 9.206, 7.817], [3.748, 9.364, 10.345], [2.865, 2.781, 0.427], [6.176, 4.687, 1.082], [4.389, 4.973, 8.128], [10.929, 5.356, 4.104], [0.742, 9.906, 9.487], [8.415, 9.515, 2.292], [0.441, 7.136, 8.38], [3.142, 7.393, 6.587], [5.165, 3.815, 5.757], [5.133, 0.894, 4.668], [8.088, 0.315, 4.901]], "O": [[4.198, 9.91, 3.963], [1.441, 3.804, 11.007], [6.353, 7.711, 7.806], [7.635, 5.685, 1.157], [4.154, 2.476, 10.36], [10.837, 7.176, 4.512], [10.1, 9.246, 6.394], [6.236, 1.827, 8.704], [0.828, 10.796, 7.974], [4.112, 3.536, 7.151], [9.113, 10.24, 3.819], [8.157, 10.707, 0.969], [3.161, 5.12, 9.386], [6.811, 8.863, 2.648], [6.648, 3.194, 0.225], [2.011, 1.282, 0.589], [5.801, 4.669, 9.117], [8.262, 7.278, 10.142], [1.893, 7.666, 7.717], [0.921, 4.996, 2.771], [6.158, 4.114, 2.749], [10.196, 6.673, 7.246], [8.581, 0.337, 9.225], [9.407, 3.896, 7.564], [8.886, 1.612, 3.861], [2.498, 7.006, 5.019], [1.617, 9.593, 5.325], [4.41, 6.256, 6.947], [4.892, 5.835, 0.775], [6.474, 10.77, 4.649], [10.413, 5.736, 0.564], [8.036, 7.222, 5.792], [10.839, 10.751, 10.751], [1.483, 2.841, 8.166], [0.33, 4.58, 5.635], [6.456, 5.036, 5.989], [2.061, 9.634, 10.58], [4.464, 10.155, 8.985], [5.62, 7.571, 4.713], [3.52, 3.592, 1.794], [9.177, 8.062, 1.643], [0.26, 0.447, 2.442], [2.115, 6.337, 0.627], [3.963, 3.964, 4.456], [4.764, 1.416, 3.005], [6.679, 10.289, 7.509], [1.728, 8.446, 2.74], [8.339, 1.028, 6.519], [10.94, 8.393, 9.412], [9.94, 1.86, 0.339], [9.315, 4.822, 3.765], [4.621, 9.896, 0.672], [3.672, 0.673, 5.749], [4.068, 8.967, 6.595], [0.522, 5.367, 8.692], [5.978, 2.32, 5.293], [4.171, 7.693, 10.101], [0.03, 0.721, 5.397]], "Sr": [[10.388, 1.719, 8.031], [8.574, 8.933, 8.367], [3.287, 6.003, 2.971], [6.202, 7.959, 0.319], [0.456, 8.208, 0.838], [7.859, 5.619, 8.445], [3.627, 1.232, 8.293], [8.848, 3.432, 1.847], [2.769, 10.557, 2.138], [2.074, 2.883, 5.671], [7.494, 6.387, 3.546], [8.269, 3.374, 5.463], [5.889, 0.743, 0.88]]}}, "structure_relaxed_by_dft": {"cubic_cell_side_angstrom": 11.095, "positions_angstrom": {"Al": [[6.157, 6.835, 6.22], [9.694, 7.653, 5.811], [7.325, 0.701, 7.959], [3.568, 6.219, 10.746], [3.317, 10.062, 5.459], [9.176, 0.345, 10.851], [5.75, 3.057, 9.804], [0.348, 10.338, 6.322], [10.712, 4.94, 7.199], [10.335, 0.54, 3.802], [0.898, 5.126, 1.015], [1.309, 8.072, 4.345], [0.334, 0.986, 0.775], [5.788, 9.167, 4.03], [4.664, 3.18, 3.027], [1.645, 4.182, 9.267], [8.951, 6.668, 0.523], [5.358, 9.199, 7.814], [3.746, 9.354, 10.338], [2.865, 2.778, 0.421], [6.176, 4.684, 1.082], [4.384, 4.973, 8.126], [10.92, 5.358, 4.104], [0.741, 9.904, 9.482], [8.416, 9.507, 2.293], [0.43, 7.145, 8.374], [3.135, 7.391, 6.589], [5.164, 3.804, 5.751], [5.133, 0.885, 4.663], [8.09, 0.313, 4.9]], "O": [[4.199, 9.907, 3.965], [1.442, 3.805, 11.005], [6.348, 7.705, 7.798], [7.64, 5.672, 1.153], [4.155, 2.475, 10.349], [10.827, 7.174, 4.509], [10.091, 9.249, 6.389], [6.238, 1.815, 8.706], [0.83, 10.797, 7.968], [4.11, 3.537, 7.148], [9.114, 10.236, 3.813], [8.153, 10.693, 0.967], [3.155, 5.12, 9.383], [6.813, 8.853, 2.648], [6.646, 3.189, 0.228], [2.016, 1.279, 0.57], [5.795, 4.659, 9.11], [8.262, 7.276, 10.141], [1.884, 7.671, 7.713], [0.928, 4.996, 2.781], [6.153, 4.113, 2.751], [10.183, 6.68, 7.237], [8.577, 0.328, 9.219], [9.393, 3.901, 7.572], [8.885, 1.612, 3.86], [2.488, 6.999, 5.024], [1.612, 9.588, 5.315], [4.405, 6.261, 6.953], [4.9, 5.837, 0.773], [6.478, 10.759, 4.643], [10.426, 5.745, 0.57], [8.024, 7.225, 5.776], [10.836, 10.746, 10.745], [1.47, 2.859, 8.157], [0.313, 4.584, 5.64], [6.447, 5.032, 5.986], [2.059, 9.621, 10.572], [4.466, 10.156, 8.986], [5.606, 7.558, 4.697], [3.525, 3.592, 1.783], [9.177, 8.053, 1.647], [0.271, 0.449, 2.436], [2.125, 6.332, 0.633], [3.961, 3.956, 4.453], [4.764, 1.41, 2.999], [6.671, 10.281, 7.505], [1.742, 8.431, 2.737], [8.342, 1.026, 6.517], [10.923, 8.4, 9.404], [9.933, 1.858, 0.343], [9.307, 4.817, 3.763], [4.614, 9.883, 0.677], [3.671, 0.673, 5.745], [4.059, 8.963, 6.594], [0.513, 5.382, 8.698], [5.978, 2.311, 5.288], [4.178, 7.687, 10.095], [0.035, 0.727, 5.392]], "Sr": [[10.38, 1.724, 8.034], [8.568, 8.925, 8.368], [3.307, 6.017, 2.976], [6.212, 7.958, 0.324], [0.46, 8.192, 0.837], [7.844, 5.621, 8.45], [3.625, 1.232, 8.282], [8.823, 3.404, 1.864], [2.77, 10.549, 2.137], [2.063, 2.891, 5.672], [7.485, 6.373, 3.536], [8.27, 3.38, 5.469], [5.887, 0.73, 0.871]]}}, "run_times": ["melt and quench on the learned potential PET-MAD-S 1.6 (with VASP's single points, to correct its pressure), 6 runs (99 to 101 atoms): 5,069 to 7,021 s each on 4 vCPUs (AMD EPYC).", "r²SCAN+rVV10 relaxation in VASP, 6 runs (99 to 101 atoms): 254 to 1,043 s each on 16 vCPUs (AMD EPYC).", "r²SCAN response to a field in VASP, 4 runs (101 atoms): 676 to 1,457 s each on 16 vCPUs (AMD EPYC, Intel Xeon).", "r²SCAN+rVV10 force constants in VASP, 4 runs (101 atoms): 558 to 735 s each on 16 vCPUs (AMD EPYC).", "r²SCAN+rVV10 elastic constants in VASP, 6 runs (99 to 101 atoms): 928 to 1,459 s each on 16 vCPUs (AMD EPYC).", "HSE06 levels in VASP, 4 runs (101 atoms): 127 to 290 s each on 16 vCPUs (AMD EPYC).", "r²SCAN optical spectrum in VASP, 4 runs (101 atoms): 569 to 758 s each on 16 vCPUs (AMD EPYC)."]}